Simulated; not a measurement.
{"formula": "Cu3FeCmTi3O12", "space_group": "R-3", "property": "relaxed structure and formation energy", "method": {"name": "r²SCAN+U (U = 3 eV on Cu, 2.5 eV on Fe and 1.4 eV on Ti)", "program": "dft", "known_error": "On oxides, oxysalts and halides of mono- and divalent Cu in our tests, each left out of the fit of its elements' energies, it missed measured formation enthalpies by 0.02 eV per atom on average."}, "notes": ["DFT took every step of the relaxation. No distortion of lower symmetry was looked for, except any that an order of spins or orbitals brings, so the crystal may be unstable against one.", "The values with spin–orbit coupling rest on a further run, with no atom moved and the spins started along c. All the others leave it out. With Pa to Cm we haven't tested the coupling's effect on the formation energy against measurement, and it can differ much between functionals and between programs.", "The hull is built from a list of measured and predicted phases of these elements, in the same method. Most of those were relaxed by a learned potential and then loosely by DFT, which in a few left the potential's cell as it was.", "The energies of the metals with a U, and of O₂, F₂ and Cl₂, each have a shift that is fitted to measured formation enthalpies.", "The density takes Cm's mass number as 247.", "A label such as O1 counts that element's sites, in the structure's order.", "Our list of phases has no other structure of this formula, so none was compared.", "Nearly all the compounds of Cm from which the hull is built are copies of like elements' compounds, so a missing competing phase is likelier than usual.", "Curium has no stable isotope, so this crystal is radioactive.", "In our tests on ten oxides and oxychlorides of divalent Cu, the gap in r²SCAN with a U missed measured ones by 0.4 eV on average, and was from 1.0 too narrow to 0.4 too wide.", "With spin–orbit coupling a gap in r²SCAN+U is usually too narrow, so it needn't be nearer the real one than the gap without.", "r²SCAN+U can choose the wrong magnetic order, or give one to a crystal that really has none.", "Where Cu is beyond divalent, the gap and the moments can be false: r²SCAN with a U gave both to LaCuO₃, whose films are paramagnetic metals (Wang et al., arXiv:2504.07369, 2025)."], "caution": "Some of these results are doubtful; see the notes after them.", "values": {"formation_energy_eV_per_atom": -2.411, "energy_above_hull_meV_per_atom": 9, "band_gap_eV": 1.5, "gap_is_direct": false, "least_direct_gap_eV": 1.66, "density_g_per_cm3": 6.69, "volume_Å3_per_atom": 10.3, "magnetic_order": "ferrimagnetic", "kind_of_order_is_decided_in_this_method": true, "net_moment_μB_per_formula_unit": 9.0, "formation_energy_with_spin_orbit_eV_per_atom": -2.406, "band_gap_with_spin_orbit_eV": 1.19, "dimensions_of_bonding": 3, "is_polar": false, "nearest_neighbours_Å": {"Ti–O": 1.94, "Cu–O": 1.97, "Fe–O": 2.02, "Cm–O": 2.59}, "neighbours": {"Cu": "8 O (2 at 1.97, 2 at 1.98 and 4 at 2.83 Å) [CuO₄ square, angles 83 to 97°; 4 more O at 3.29 to 3.30 Å]", "Fe": "6 O at 2.02 Å [FeO₆ octahedron]", "Cm": "12 O (6 at 2.59 and 6 at 2.60 Å) [CmO₁₂ icosahedron]", "Ti": "6 O (2 at 1.94, 2 at 1.97 and 2 at 1.98 Å) [TiO₆ octahedron]", "O1": "1 Ti at 1.94 Å, 2 Cu at 1.97 and 2.83 Å, 1 Fe at 2.02 Å and 1 Cm at 2.59 Å", "O2": "2 Ti at 1.97 and 1.98 Å, 2 Cu at 1.98 and 2.83 Å and 1 Cm at 2.60 Å"}, "shortest_distances_of_other_pairs_Å": {"Cu–Ti": 3.22, "Fe–Cm": 3.22, "Cu–Fe": 3.22, "Cm–Ti": 3.22, "Cu–Cu": 3.72, "Cu–Cm": 3.72, "Fe–Ti": 3.72, "Ti–Ti": 3.72}, "lowest_mixture_of_other_formulas": [{"formula": "Cm2Ti4O11", "space_group": "C2/c", "share_of_atoms": 0.425, "formation_energy_eV_per_atom": -3.455, "structure_is_by_analogy": true}, {"formula": "CuO", "space_group": "C2/c", "share_of_atoms": 0.3, "formation_energy_eV_per_atom": -0.813, "structure_is_from": "the Materials Project"}, {"formula": "TiO2", "space_group": "I4_1/amd", "share_of_atoms": 0.15, "formation_energy_eV_per_atom": -3.301, "structure_is_from": "the Materials Project"}, {"formula": "Fe2O3", "space_group": "R-3c", "share_of_atoms": 0.125, "formation_energy_eV_per_atom": -1.703, "structure_is_from": "the Materials Project"}], "energy_above_that_mixture_meV_per_atom": 9}, "structure": {"cell": {"a": 10.531, "c": 6.433}, "sites": [["Cu", "9d", 0.5, 0, 0.5], ["Fe", "3a", 0, 0, 0], ["Cm", "3b", 0, 0, 0.5], ["Ti", "9e", 0.5, 0, 0], ["O", "18f", 0.0179, 0.1626, 0.1856], ["O", "18f", 0.0413, 0.2592, 0.5832]], "relaxed_in": "r²SCAN+U (U = 3 eV on Cu, 2.5 eV on Fe and 1.4 eV on Ti)", "before_relaxation": {"source": "a guess, made by putting other elements into another crystal's structure, with its cell estimated from like compounds, by learned potentials and a fit to DFT's volumes", "space_group": "R-3", "cell": {"a": 10.455, "c": 6.382}, "sites": [["Cu", "9d", 0.5, 0, 0.5], ["Fe", "3a", 0, 0, 0], ["Cm", "3b", 0, 0, 0.5], ["Ti", "9e", 0.5, 0, 0], ["O", "18f", 0.0177, 0.1625, 0.1866], ["O", "18f", 0.0412, 0.2584, 0.5836]]}}, "notes_on_the_results": {"notes": ["One compound that might be among its lowest competing phases, FeCm₅Ti₄O₁₇ (structure by analogy, space group P2_1/c, with 108 atoms in its primitive cell), went uncalculated, so the energy above the hull may be too low.", "Through its 8 O, Cu shares edges with 4 Cu, 2 Fe, 2 Cm and 6 Ti, and corners with 4 Cm. Through its 6 O, Fe shares faces with 2 Cm, edges with 6 Cu, and corners with 6 Ti. Through its 12 O, Cm shares faces with 2 Fe and 6 Ti, edges with 6 Cu, and corners with 12 Cu. Through its 6 O, Ti shares faces with 2 Cm, edges with 6 Cu, and corners with 2 Fe and 4 Ti (Ti–O–Ti 141°).", "The formation energy is relative to Cu's fitted energy, Fe's fitted energy, antiferromagnetic distorted double hcp Cm, Ti's fitted energy and O₂'s fitted energy.", "The TiO₂ in the mixture lies 8 meV per atom below its usual form, which is in space group P4_2/mnm (COD 9001681).", "The relaxed crystal is itself among the listed phases, one built by analogy with a form of NdCu₃FeTi₃O₁₂.", "Occupations of the d shells' natural orbitals, out of 1 for each spin, with U = 3 eV on Cu and 2.5 eV on Fe and 1.4 eV on Ti: Cu, majority 1.00 × 3, 0.99, 0.98 and minority 1.00 × 3, 0.98, 0.35; Fe, majority 1.00 × 3, 0.99 × 2 and minority 0.25 × 2, 0.11, 0.09 × 2; Ti, majority 0.29, 0.28, 0.18, 0.16 × 2 and minority 0.31, 0.29, 0.19, 0.15, 0.14.", "The electrons with a U may settle in several states, and this is the lowest that a search found in this cell.", "The band gap runs from the top of the valence bands at the zone-boundary point k = (0, 1, 0.5) in the minority spin to the bottom of the conduction bands at Γ in the other. The least direct gap within one spin lies at the zone-boundary point k = (0.5, 0, 0.5). Here k is in the reciprocal axes of the conventional cell."]}, "run_times": {"relaxation_and_ground_state": ["r²SCAN+U single point, 13 runs (spin-polarised): from 11 s (20 atoms, 3×3×3 k-mesh, light settings) to 81 s (20 atoms, 54 k-points) on 4 vCPUs, summing to 8.2 min.", "r²SCAN+U single point, 8 runs (spin-polarised): from 30 s (40 atoms, 16 k-points, light settings) to 68 s (40 atoms, 14 k-points, light settings) on 16 vCPUs, summing to 6.5 min.", "r²SCAN+U search for the lowest filling of the orbitals, 3 runs (20 atoms, 3×3×3 k-mesh, spin-polarised, light settings): 15 to 51 s each on 4 vCPUs (AMD EPYC), summing to 1.8 min.", "r²SCAN+U relaxation, 4 runs (spin-polarised): from 50 s (20 atoms, 54 k-points, 4 steps) to 5.3 min (40 atoms, 24 k-points, 8 steps) on 16 vCPUs (Intel Xeon), summing to 8.5 min.", "r²SCAN+U single point with band energies, 2 runs (20 atoms, 6×6×6 k-mesh, spin-polarised): 35 s (bands at 13 k-points) and 67 s (bands at 50 k-points) on 16 vCPUs (Intel Xeon).", "r²SCAN+U single point with band energies (20 atoms, 3×3×3 k-mesh, bands at 13 k-points, spin-polarised): 72 s on 4 vCPUs (Intel Xeon).", "r²SCAN+U+SOC single point with band energies, 2 runs (20 atoms, 3×3×3 k-mesh): 1.7 min (bands at 13 k-points) and 8.5 min (with a search for the band edges over many further k-points) on 16 vCPUs (Intel Xeon).", "Together these used 7.9 vCPU-hours."]}}